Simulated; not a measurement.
{"formula": "Ba(BF4)(PF6)", "space_group": "P-62m", "property": "surface energy and band edges", "of": {"face": "(1 0 -1 0)", "terminations": ["2 F, with B at 0.69 Å beneath it as cut", "3 F, with BaBF4P at 1.15 Å beneath it as cut"]}, "method": {"name": "r²SCAN on a slab", "program": "dft"}, "notes": ["The cut breaks 9.3 Ba–F (2.59 to 2.94 Å) bonds per nm², for the two new faces together.", "The slab's two sides differ, so its energy and stress are their means, and any pair of numbers is in the order of the terminations.", "The slab is bare and stoichiometric. A learned potential (PET-OMat) chose its cut and starting positions, from which r²SCAN relaxed it, with its middle held.", "The remaining notes are on the crystal's structure and ground state.", "The gap of a halide in r²SCAN is typically 25 to 35% too narrow, by our tests."], "caution": "Some of these results are doubtful; see the notes after them.", "values": {"mean_surface_energy_J_per_m2": null, "ionisation_energy_eV": null, "electron_affinity_eV": null}, "structure": {"cell": {"a": 10.407, "c": 6.171}, "sites": [["Ba", "1a", 0, 0, 0], ["Ba", "2d", "1/3", "2/3", 0.5], ["B", "3g", 0.2486, 0, 0.5], ["P", "3f", 0.5623, 0, 0], ["F", "3f", 0.4098, 0, 0], ["F", "3f", 0.7174, 0, 0], ["F", "6i", 0.1717, 0, 0.3148], ["F", "6k", 0.1264, 0.39, 0.5], ["F", "12l", 0.1276, 0.6276, 0.1861]], "relaxed_in": "r²SCAN", "starting_structure": "a calculated one from the Materials Project", "slab": {"atoms": 117, "thickness_A": 27.0, "surface_cell": {"a": 6.17, "b": 10.41, "gamma": 90.0}}}, "ground_state": {"method": "r²SCAN", "program": "dft", "energy_above_hull_meV_per_atom": 0, "magnetic_order": "none"}, "notes_on_the_results": {"notes": ["More than 3.5 Å below the face, neighbouring atoms move 0.8 Å against each other as the slab relaxes, so it may no longer be a piece of this crystal. So its figures are unreliable, and none is given as a value."], "on_the_method": {"known_error": "None applies, since it gives no value."}}, "run_times": {"this_property": ["The learned potential PET-OMat, first guess at the structure, which DFT may not use (39 atoms): 18 s on 4 vCPUs (Intel Xeon).", "The learned potential PET-OMat, screening and relaxations of candidate slabs, 5 runs: from 4.3 min (at most 128 atoms, 1 face) to 16 min (at most 200 atoms, 4 faces) on 16 vCPUs (AMD EPYC), summing to 45 min.", "r²SCAN single point, 10 runs: from 40 s (39 atoms, 396 k-points) to 2.0 min (117 atoms, 36 k-points, cell with vacuum) on 16 vCPUs (AMD EPYC), summing to 11 min.", "r²SCAN single point, 5 runs: from 26 s (39 atoms, 16 k-points) to 77 s (39 atoms, 40 k-points) on 4 vCPUs (AMD EPYC), summing to 4.1 min.", "r²SCAN relaxation in a fixed cell, 4 runs (cell with vacuum): from 58 s (78 atoms, 6 k-points, 10 steps) to 2.9 min (117 atoms, 6 k-points, 14 steps) on 16 vCPUs (AMD EPYC), summing to 7.1 min.", "r²SCAN single point with band energies, 2 runs (117 atoms, 8 k-points, cell with vacuum): 2.3 min (bands at 10 k-points) and 2.4 min (bands at 14 k-points) on 16 vCPUs (AMD EPYC).", "r²SCAN single point with band energies, 2 runs (39 atoms, bands at 1 k-point): 21 s (12 k-points) and 26 s (16 k-points) on 4 vCPUs (AMD EPYC).", "HSE06 single point with band energies (39 atoms, 12 k-points, bands at 3 k-points): 68 s on 16 vCPUs (AMD EPYC).", "HSE06 single point (78 atoms, 2 k-points, cell with vacuum): 68 s on 16 vCPUs (AMD EPYC).", "Together these used 19 vCPU-hours.", "These runs were for 4 cuts of its faces together."]}}